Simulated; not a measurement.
{"formula": "ZrMo2", "space_group": "Fd-3m", "property": "relaxed structure and ground state", "method": {"name": "r²SCAN+rVV10", "program": "dft", "in_general": "The crystal is relaxed with density functional theory in a plane-wave PAW code, using r²SCAN+rVV10, with spin. That is r²SCAN, a meta-GGA functional, with the nonlocal rVV10 term for dispersion forces. DFT starts from a learned potential's guess (PET-MAD or PET-OMat) where that lies near the starting structure, and from the starting structure too where the guess goes far. A few collinear magnetic orders are tried wherever a moment survives, and the relaxation keeps the starting symmetry unless such an order lowers it. All this is at 0 K, for perfectly ordered crystals, without zero-point energy, spin–orbit coupling or a Hubbard U."}, "values": {"volume_Å3_per_atom": 18.14, "density_g_per_cm3": 8.64, "formation_energy_eV_per_atom": -0.122, "cohesive_energy_eV_per_atom": 6.12, "band_gap_eV": 0.0, "magnetic_order": "none"}, "structure": {"origin_choice": 2, "cell": {"a": 7.579}, "sites": [["Zr", "8a", 0.125, 0.125, 0.125], ["Mo", "16d", 0.5, 0.5, 0.5]], "relaxed_in": "r²SCAN+rVV10", "starting_structure": "a measured one from the Crystallography Open Database", "before_relaxation": {"space_group": "Fd-3m", "origin_choice": 2, "cell": {"a": 7.587}, "sites": [["Zr", "8a", 0.125, 0.125, 0.125], ["Mo", "16d", 0.5, 0.5, 0.5]]}}, "measured": ["Measured at an unlisted temperature: a = 7.587 Å (Rapp, Journal of the Less-Common Metals 21, 27, 1970; COD 1522745). The relaxed volume is 0.3% smaller."], "notes_on_the_results": {"notes": ["Relaxed ZrMo₂: space group Fd-3m, 6 atoms in the primitive cell, 18.14 Å³ per atom, 8.64 g/cm³", "Neighbours: Zr has 12 Mo at 3.14 Å and 4 Zr at 3.28 Å. Mo has 6 Mo at 2.68 Å and 6 Zr at 3.14 Å [icosahedron].", "Formation energy: −0.122 eV per atom, from ω-Zr (space group P6/mmm, lower in r²SCAN+rVV10 than its usual form) and bcc Mo (space group Im-3m).", "Magnetism: no moments. No lower state came from starting with parallel spins.", "Band gap (r²SCAN+rVV10): none, so it is a metal. The density of states at the Fermi level, averaged over about 0.1 eV, is 0.50 per eV per atom."]}, "run_times": {"this_calculation": ["r²SCAN+rVV10 single point, 5 runs (6 atoms): from 4 s (7×7×7 k-mesh, light settings) to 14 s (5×5×5 k-mesh, spin-polarised) on 4 vCPUs, summing to 39 s.", "r²SCAN+rVV10 relaxation (6 atoms, 7×7×7 k-mesh, 5 steps): 20 s on 4 vCPUs (AMD EPYC).", "r²SCAN+rVV10 single point with band energies (6 atoms, 432 k-points, bands at 72 k-points): 7 s on 4 vCPUs (AMD EPYC).", "Together these used 4.4 vCPU-minutes."]}}